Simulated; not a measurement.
{"series": "added X (5.6 per nm², or 1/2 for each (1×1) cell of the unreconstructed face), on bare Cu(110)", "what_changes": "the halogen X", "about": "These values are gathered from the members' own records, and the series may have further members that aren't given here. A pair of members is compared in the methods that have both. The methods disagree on it if two put it in opposite orders, each by more than any stated margin, and it's otherwise too close to tell if one is within that margin. Signs are counted likewise. A percentage is null where the mean size is within the margin. Agreement between methods doesn't show that they're right.", "quantities": [{"quantity": "the mean energy of 1/2 X₂(g) → X(surface), in eV", "methods_and_checks": ["r²SCAN+rVV10, on the lowest structures that a search on learned potentials and DFT's relaxations found. A mean or a change counts from the starting surface. RPBE and rev-vdW-DF2 are single points on the r²SCAN+rVV10 structures and lattice, and of those only rev-vdW-DF2 has dispersion. The cell keeps the untreated lattice, so a modified layer can be strained. Energies have no zero-point, thermal or spin–orbit terms, and none is a barrier. Against measurements, r²SCAN+rVV10 overbound atoms on metals by a mean 12% of their bonds (28% for halogens), where RPBE erred by 5%, and its shifts of levels were off by 38%. Both missed our marks."], "members": [{"member": "F", "note": "The added atoms lie on the surface, and break none of its back bonds.", "r²SCAN+rVV10": -3.45, "RPBE": -2.84, "rev-vdW-DF2": -3.11}, {"member": "Cl", "note": "The added atoms lie on the surface, and break none of its back bonds.", "r²SCAN+rVV10": -2.57, "RPBE": -1.85, "rev-vdW-DF2": -2.23}, {"member": "Br", "note": "The added atoms lie on the surface, and break none of its back bonds.", "r²SCAN+rVV10": -2.41, "RPBE": -1.62, "rev-vdW-DF2": -2.06}, {"member": "I", "note": "The added atoms lie on the surface, and break none of its back bonds.", "r²SCAN+rVV10": -2.27, "RPBE": -1.33, "rev-vdW-DF2": -1.92}], "agreement": {"margin": 0.03, "all methods": {"on_each_member's_sign": {"agree": 4, "disagree": 0}, "on_each_pair's_order": {"agree": 6, "disagree": 0}}, "RPBE against r²SCAN+rVV10": {"on_each_member's_sign": {"agree": 4, "disagree": 0}, "on_each_pair's_order": {"agree": 6, "disagree": 0}, "mean_difference": 0.765, "mean_absolute_difference_as_percent_of_the_mean_size": 28.6, "mean_absolute_difference_in_changes_between_members_as_percent_of_their_mean_size": 28.6}, "rev-vdW-DF2 against r²SCAN+rVV10": {"on_each_member's_sign": {"agree": 4, "disagree": 0}, "on_each_pair's_order": {"agree": 6, "disagree": 0}, "mean_difference": 0.345, "mean_absolute_difference_as_percent_of_the_mean_size": 12.9, "mean_absolute_difference_in_changes_between_members_as_percent_of_their_mean_size": 1.1}}}, {"quantity": "the change of the work function, in eV", "methods_and_checks": ["r²SCAN+rVV10, on the lowest structures that a search on learned potentials and DFT's relaxations found. A mean or a change counts from the starting surface. RPBE and rev-vdW-DF2 are single points on the r²SCAN+rVV10 structures and lattice, and of those only rev-vdW-DF2 has dispersion. The cell keeps the untreated lattice, so a modified layer can be strained. Energies have no zero-point, thermal or spin–orbit terms, and none is a barrier. Against measurements, r²SCAN+rVV10 overbound atoms on metals by a mean 12% of their bonds (28% for halogens), where RPBE erred by 5%, and its shifts of levels were off by 38%. Both missed our marks."], "members": [{"member": "F", "r²SCAN+rVV10": 1.92, "RPBE": 1.85, "rev-vdW-DF2": 1.83}, {"member": "Cl", "r²SCAN+rVV10": 1.45, "RPBE": 1.43, "rev-vdW-DF2": 1.29}, {"member": "Br", "r²SCAN+rVV10": 1.14, "RPBE": 1.1, "rev-vdW-DF2": 0.95}, {"member": "I", "r²SCAN+rVV10": -0.11, "RPBE": -0.09, "rev-vdW-DF2": -0.19}], "agreement": {"margin": 0.03, "all methods": {"on_each_member's_sign": {"agree": 4, "disagree": 0}, "on_each_pair's_order": {"agree": 6, "disagree": 0}}, "RPBE against r²SCAN+rVV10": {"on_each_member's_sign": {"agree": 4, "disagree": 0}, "on_each_pair's_order": {"agree": 6, "disagree": 0}, "mean_difference": -0.0275, "mean_absolute_difference_as_percent_of_the_mean_size": 3.2, "mean_absolute_difference_in_changes_between_members_as_percent_of_their_mean_size": 4.5}, "rev-vdW-DF2 against r²SCAN+rVV10": {"on_each_member's_sign": {"agree": 4, "disagree": 0}, "on_each_pair's_order": {"agree": 6, "disagree": 0}, "mean_difference": -0.13, "mean_absolute_difference_as_percent_of_the_mean_size": 11.3, "mean_absolute_difference_in_changes_between_members_as_percent_of_their_mean_size": 6.2}}}, {"quantity": "the energy to take off Cu(g), in eV", "methods_and_checks": ["r²SCAN+rVV10. Each value is one local removal from the lowest structure that a search found, with ligands from within 5 Å. What stays behind was only relaxed, so a value is an upper bound, and can jump by several eV between members with the atom that was within reach and how well its hole heals. All the methods share those structures, so their agreement doesn't make such a jump a trend in etching. None has been checked against a measurement. RPBE and rev-vdW-DF2 are single points on the r²SCAN+rVV10 structures and lattice, and of those only rev-vdW-DF2 has dispersion. The cell keeps the untreated lattice, so a modified layer can be strained. Energies have no zero-point, thermal or spin–orbit terms, and none is a barrier."], "members": [{"member": "F", "note": "Bonds cut: 7 Cu–Cu and 1 Cu–F.", "r²SCAN+rVV10": 4.58, "RPBE": 3.36, "rev-vdW-DF2": 3.98}, {"member": "Cl", "note": "Bonds cut: 7 Cu–Cu and 1 Cu–Cl.", "r²SCAN+rVV10": 4.65, "RPBE": 3.49, "rev-vdW-DF2": 4.08}, {"member": "Br", "note": "Bonds cut: 7 Cu–Cu and 1 Cu–Br.", "r²SCAN+rVV10": 4.59, "RPBE": 3.45, "rev-vdW-DF2": 4.01}, {"member": "I", "note": "Bonds cut: 7 Cu–Cu and 2 Cu–I.", "r²SCAN+rVV10": 4.28, "RPBE": 2.98, "rev-vdW-DF2": 3.68}], "agreement": {"margin": 0.03, "all methods": {"on_each_member's_sign": {"agree": 4, "disagree": 0}, "on_each_pair's_order": {"agree": 5, "disagree": 0, "too_close_to_tell": 1}}, "RPBE against r²SCAN+rVV10": {"on_each_member's_sign": {"agree": 4, "disagree": 0}, "on_each_pair's_order": {"agree": 5, "disagree": 0, "too_close_to_tell": 1}, "mean_difference": -1.21, "mean_absolute_difference_as_percent_of_the_mean_size": 26.6, "mean_absolute_difference_in_changes_between_members_as_percent_of_their_mean_size": 48.2}, "rev-vdW-DF2 against r²SCAN+rVV10": {"on_each_member's_sign": {"agree": 4, "disagree": 0}, "on_each_pair's_order": {"agree": 5, "disagree": 0, "too_close_to_tell": 1}, "mean_difference": -0.588, "mean_absolute_difference_as_percent_of_the_mean_size": 13.0, "mean_absolute_difference_in_changes_between_members_as_percent_of_their_mean_size": 9.8}}}, {"quantity": "the energy to take off CuX(g), in eV", "methods_and_checks": ["r²SCAN+rVV10. Each value is one local removal from the lowest structure that a search found, with ligands from within 5 Å. What stays behind was only relaxed, so a value is an upper bound, and can jump by several eV between members with the atom that was within reach and how well its hole heals. All the methods share those structures, so their agreement doesn't make such a jump a trend in etching. None has been checked against a measurement. RPBE and rev-vdW-DF2 are single points on the r²SCAN+rVV10 structures and lattice, and of those only rev-vdW-DF2 has dispersion. The cell keeps the untreated lattice, so a modified layer can be strained. Energies have no zero-point, thermal or spin–orbit terms, and none is a barrier."], "members": [{"member": "F", "note": "Bonds cut: 7 Cu–Cu and 1 Cu–F. It had 1 of its 1 ligand already.", "r²SCAN+rVV10": 4.38, "RPBE": 2.81, "rev-vdW-DF2": 3.64}, {"member": "Cl", "note": "Bonds cut: 7 Cu–Cu and 1 Cu–Cl. It had 1 of its 1 ligand already.", "r²SCAN+rVV10": 4.4, "RPBE": 2.75, "rev-vdW-DF2": 3.74}, {"member": "Br", "note": "Bonds cut: 7 Cu–Cu and 1 Cu–Br. It had 1 of its 1 ligand already.", "r²SCAN+rVV10": 4.45, "RPBE": 2.66, "rev-vdW-DF2": 3.77}, {"member": "I", "note": "Bonds cut: 7 Cu–Cu and 5 Cu–I. It had 1 of its 1 ligand already.", "r²SCAN+rVV10": 4.49, "RPBE": 2.47, "rev-vdW-DF2": 3.77}], "agreement": {"margin": 0.03, "all methods": {"on_each_member's_sign": {"agree": 4, "disagree": 0}, "on_each_pair's_order": {"agree": 0, "disagree": 6}}, "RPBE against r²SCAN+rVV10": {"on_each_member's_sign": {"agree": 4, "disagree": 0}, "on_each_pair's_order": {"agree": 0, "disagree": 5, "too_close_to_tell": 1}, "mean_difference": -1.76, "mean_absolute_difference_as_percent_of_the_mean_size": 39.7, "mean_absolute_difference_in_changes_between_members_as_percent_of_their_mean_size": 392.1}, "rev-vdW-DF2 against r²SCAN+rVV10": {"on_each_member's_sign": {"agree": 4, "disagree": 0}, "on_each_pair's_order": {"agree": 2, "disagree": 0, "too_close_to_tell": 4}, "mean_difference": -0.7, "mean_absolute_difference_as_percent_of_the_mean_size": 15.8, "mean_absolute_difference_in_changes_between_members_as_percent_of_their_mean_size": 73.7}}}, {"quantity": "the energy to take off CuX₂(g), in eV", "methods_and_checks": ["r²SCAN+rVV10. Each value is one local removal from the lowest structure that a search found, with ligands from within 5 Å. What stays behind was only relaxed, so a value is an upper bound, and can jump by several eV between members with the atom that was within reach and how well its hole heals. All the methods share those structures, so their agreement doesn't make such a jump a trend in etching. None has been checked against a measurement. RPBE and rev-vdW-DF2 are single points on the r²SCAN+rVV10 structures and lattice, and of those only rev-vdW-DF2 has dispersion. The cell keeps the untreated lattice, so a modified layer can be strained. Energies have no zero-point, thermal or spin–orbit terms, and none is a barrier."], "members": [{"member": "F", "note": "Bonds cut: 7 Cu–Cu and 3 Cu–F. It had 1 of its 2 ligands, and took 1 from other atoms.", "r²SCAN+rVV10": 4.63, "RPBE": 2.96, "rev-vdW-DF2": 3.97}, {"member": "Cl", "note": "Bonds cut: 7 Cu–Cu and 3 Cu–Cl. It had 1 of its 2 ligands, and took 1 from other atoms.", "r²SCAN+rVV10": 5.09, "RPBE": 3.14, "rev-vdW-DF2": 4.42}, {"member": "Br", "note": "Bonds cut: 7 Cu–Cu and 3 Cu–Br. It had 1 of its 2 ligands, and took 1 from other atoms.", "r²SCAN+rVV10": 5.21, "RPBE": 3.03, "rev-vdW-DF2": 4.47}, {"member": "I", "note": "Bonds cut: 7 Cu–Cu and 8 Cu–I. It had 2 of its 2 ligands already. With the rest in its lowest known form it would be 5.33 eV in r²SCAN+rVV10.", "r²SCAN+rVV10": 5.46, "RPBE": 2.82, "rev-vdW-DF2": 4.63}], "agreement": {"margin": 0.03, "all methods": {"on_each_member's_sign": {"agree": 4, "disagree": 0}, "on_each_pair's_order": {"agree": 2, "disagree": 4}}, "RPBE against r²SCAN+rVV10": {"on_each_member's_sign": {"agree": 4, "disagree": 0}, "on_each_pair's_order": {"agree": 2, "disagree": 4}, "mean_difference": -2.11, "mean_absolute_difference_as_percent_of_the_mean_size": 41.4, "mean_absolute_difference_in_changes_between_members_as_percent_of_their_mean_size": 120.3}, "rev-vdW-DF2 against r²SCAN+rVV10": {"on_each_member's_sign": {"agree": 4, "disagree": 0}, "on_each_pair's_order": {"agree": 6, "disagree": 0}, "mean_difference": -0.725, "mean_absolute_difference_as_percent_of_the_mean_size": 14.2, "mean_absolute_difference_in_changes_between_members_as_percent_of_their_mean_size": 22.2}}}]}